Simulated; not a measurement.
{"formula": "Ta2MoB6", "space_group": "P6/mmm", "property": "altermagnetism and spin splitting", "method": {"name": "r²SCAN", "program": "dft", "known_error": "Its classing of a given order agreed with a second analysis for all 137 antiferromagnets in our tests, so it is as sure as the calculated order and structure."}, "notes": ["The values leave out spin–orbit coupling."], "caution": "The crystal's structure or ground state is in some doubt; see the notes after the results.", "structure": {"cell": {"a": 5.296, "c": 3.339}, "sites": [["Ta", "2c", "1/3", "2/3", 0], ["Mo", "1a", 0, 0, 0], ["B", "6k", 0.3324, 0, 0.5]], "relaxed_in": "r²SCAN", "starting_structure": "a calculated one from the Alexandria database"}, "values": {"is_altermagnet": false, "largest_spin_moment_within_a_sphere_μB": 0.31}, "ground_state": {"method": "r²SCAN", "program": "dft", "energy_above_hull_meV_per_atom": 107, "magnetic_order": "antiferromagnetic", "kind_of_order_is_decided_in_this_method": false}, "notes_on_the_results": {"notes": ["In the calculated order, spins are parallel out to 3.34 Å, and opposed in 2/3 of the Mo–Mo pairs at 5.30 Å and in 2/3 at 6.26 Å. The real crystal's pattern can be another.", "It isn't an altermagnet, since a translation takes one spin's atoms to the other's, which makes the two spins' bands the same at every k-point. None of the orders that were searched is one.", "The remaining notes are on the crystal's structure and ground state.", "The magnetic order is undecided, since the lowest states are too close to rank with confidence. DFT often gives a metal weak moments that the real one lacks, so this one's may not be real."]}}